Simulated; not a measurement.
{"series": "The residual resistivity of amorphous Ta–Si–C with Ta:Si about 4:1", "what_changes": "the share of C", "about": "These values are gathered from the members' own records, and the series may have further members that aren't given here. A pair of members is compared in the methods that have both. The methods disagree on it if two put it in opposite orders, each by more than any stated margin, and it's otherwise too close to tell if one is within that margin. Signs are counted likewise. A percentage is null where the mean size is within the margin. Agreement between methods doesn't show that they're right.", "quantities": [{"quantity": "the residual resistivity, in µΩ·cm", "methods_and_checks": ["The Kubo–Greenwood formula on plane-wave DFT in VASP, with our own extrapolation from an added scattering rate η to none, in three glasses of about 140 atoms that a learned potential quenched, with their atoms at rest after relaxations by a learned potential and then PBEsol. The cells' scatter leaves a value unsure by several per cent or more, in all the methods alike, so close members' order is unsure. We haven't tested the size of the glass's cell, or the speed of its quench. This method missed its lab check on glasses. r²SCAN (or PBEsol, for one with moments) was off by a factor of 1.5 on average, where our limit for passing is 1.35, against the measured resistivities of 14 amorphous alloys of transition metals with Si, Al or N. It was too low for 12 of them, and sevenfold too low for the richest in Si. It also put two of Ti with Si in the wrong order, among three pairs that differ only in composition. All were of two elements, only one had N, and none had Cu, Ru, Rh, Ir, B, C, O or two transition metals."], "members": [{"member": "10.0 at.% C", "r²SCAN": 181.0, "PBEsol": 171.0, "LDA": 168.0}, {"member": "25.0 at.% C", "note": "Up to 2 of a cell's light atoms ended within 1.6 Å of another, and so are bonded to each other.", "r²SCAN": 187.0, "PBEsol": 178.0, "LDA": 176.0}, {"member": "40.0 at.% C", "note": "Up to 19 of a cell's light atoms ended within 1.6 Å of another, and so are bonded to each other.", "r²SCAN": 215.0, "PBEsol": 204.0, "LDA": 204.0}], "agreement": {"margin": 10.0, "all methods": {"on_each_member's_sign": {"agree": 3, "disagree": 0}, "on_each_pair's_order": {"agree": 2, "disagree": 0, "too_close_to_tell": 1}}, "PBEsol against r²SCAN": {"on_each_member's_sign": {"agree": 3, "disagree": 0}, "on_each_pair's_order": {"agree": 2, "disagree": 0, "too_close_to_tell": 1}, "mean_difference": -10.0, "mean_absolute_difference_as_percent_of_the_mean_size": 5.1, "mean_absolute_difference_in_changes_between_members_as_percent_of_their_mean_size": 5.9}, "LDA against r²SCAN": {"on_each_member's_sign": {"agree": 3, "disagree": 0}, "on_each_pair's_order": {"agree": 2, "disagree": 0, "too_close_to_tell": 1}, "mean_difference": -11.7, "mean_absolute_difference_as_percent_of_the_mean_size": 6.0, "mean_absolute_difference_in_changes_between_members_as_percent_of_their_mean_size": 5.9}}}]}